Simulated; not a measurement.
{"formula": "Cu2InAlS4", "space_group": "I-4", "property": "relaxed structure and formation energy", "method": {"name": "r²SCAN", "program": "dft", "known_error": "On compounds other than oxides and halides in our tests, it missed measured formation enthalpies by 0.06 eV per atom and volumes by 1.6% on average. Its competing phases and elements may have used any of our builds. Put on one zero, their energies agreed within 0.13 meV per atom in nine of ten, but about one magnetic run in fifty ended in another state."}, "notes": ["A learned potential took the relaxation's first steps, and DFT finished it. No distortion of lower symmetry was looked for, except any that an order of spins or orbitals brings, so the crystal may be unstable against one.", "The hull is built from a list of measured and predicted phases of these elements, in the same method. Most of those were relaxed by a learned potential and then loosely by DFT, which in a few left the potential's cell as it was.", "In our tests the cohesive energies of 22 transition metals missed by 0.4 eV per atom on average, and a compound carries its elements' errors in proportion.", "A label such as Cu1 counts that element's sites, in the structure's order.", "Our list of phases has no other structure of this formula, so none was compared.", "The relaxed crystal is itself among the listed phases, one from the Materials Project.", "r²SCAN puts Cu's and Ag's filled d levels too high, so such a compound's gap is typically 0.6 to 1.1 eV too narrow, and can close."], "structure": {"cell": {"a": 5.406, "c": 10.805}, "sites": [["Cu", "2a", 0, 0, 0], ["Cu", "2c", 0, 0.5, 0.25], ["In", "2b", 0, 0, 0.5], ["Al", "2d", 0, 0.5, 0.75], ["S", "8g", 0.2319, 0.2399, 0.8674]], "relaxed_in": "r²SCAN", "before_relaxation": {"source": "a calculated one from the Materials Project", "space_group": "I-4", "cell": {"a": 5.474, "c": 10.841}, "sites": [["Cu", "2a", 0, 0, 0], ["Cu", "2c", 0, 0.5, 0.25], ["In", "2b", 0, 0, 0.5], ["Al", "2d", 0, 0.5, 0.75], ["S", "8g", 0.2318, 0.2425, 0.8668]]}}, "values": {"formation_energy_eV_per_atom": -0.801, "energy_above_hull_meV_per_atom": 5, "cohesive_energy_eV_per_atom": 4.0, "band_gap_eV": 1.17, "gap_is_direct": true, "least_direct_gap_eV": 1.17, "density_g_per_cm3": 4.18, "volume_Å3_per_atom": 19.74, "magnetic_order": "none", "dimensions_of_bonding": 3, "is_polar": false, "nearest_neighbours_Å": {"Al–S": 2.27, "Cu–S": 2.3, "In–S": 2.48}, "neighbours": {"Cu1": "4 S at 2.30 Å [CuS₄ tetrahedron, angles 103 to 113°]", "Cu2": "4 S at 2.32 Å [CuS₄ tetrahedron, angles 107 to 114°]", "In": "4 S at 2.48 Å [InS₄ tetrahedron]", "Al": "4 S at 2.27 Å [AlS₄ tetrahedron]", "S": "1 Al at 2.27 Å, 2 Cu at 2.30 and 2.32 Å and 1 In at 2.48 Å"}, "shortest_distances_of_other_pairs_Å": {"Cu–Cu": 3.82, "Cu–In": 3.82, "Cu–Al": 3.82, "In–Al": 3.82}, "lowest_mixture_of_other_formulas": [{"formula": "CuAlS2", "space_group": "I-42d", "share_of_atoms": 0.5, "formation_energy_eV_per_atom": -0.971, "structure_is_from": "the Materials Project"}, {"formula": "CuInS2", "space_group": "I-42d", "share_of_atoms": 0.5, "formation_energy_eV_per_atom": -0.64, "structure_is_from": "the Materials Project"}], "energy_above_that_mixture_meV_per_atom": 5}, "notes_on_the_results": {"notes": ["Through its 4 S, each Cu shares corners with 4 Cu (Cu–S–Cu 111°), 4 In and 4 Al. Through its 4 S, In shares corners with 8 Cu and 4 Al. Through its 4 S, Al shares corners with 8 Cu and 4 In.", "The formation energy is relative to fcc Cu, tetragonal In, fcc Al and orthorhombic S₈.", "No moments survive from a start with parallel spins.", "The band gap is direct, at Γ."]}, "run_times": {"relaxation_and_ground_state": ["The learned potential PET-MAD, first guess at the structure, which DFT may not use (8 atoms): 10 s on 4 vCPUs (AMD EPYC).", "r²SCAN single point, 2 runs (8 atoms): 9 s (75 k-points, spin-polarised) and 23 s (245 k-points) on 4 vCPUs (AMD EPYC).", "r²SCAN relaxation (8 atoms, 75 k-points, 4 steps): 11 s on 4 vCPUs (Intel Xeon).", "r²SCAN single point with band energies, 2 runs (8 atoms, 75 k-points): 5 s (bands at 3 k-points) and 33 s (bands at 80 k-points) on 4 vCPUs.", "Together these used 6.1 vCPU-minutes."]}}